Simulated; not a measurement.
{"formula": "CuWO4", "space_group": "P-1", "property": "thermal expansion", "method": {"name": "the quasi-harmonic approximation to first order (Grüneisen's relation), by finite displacements in r²SCAN", "program": "The DFT code for the forces and stresses, with our own scripts for the phonons and their sums", "known_error": "In our test of r²SCAN on 31 insulators without moments, mostly simple and all bonded in three dimensions, which left out unsettled results, the mean coefficient near 300 K was typically 9% from the measured one, and nine in ten were within 20%."}, "notes": ["Wavevectors q are in the reciprocal axes of the conventional cell.", "The values leave out spin–orbit coupling.", "The remaining notes are on the crystal's structure and ground state.", "r²SCAN can choose the wrong magnetic order, or give one to a crystal that really has none."], "caution": "The crystal's structure or ground state is in some doubt; see the notes after the results.", "values": {"mean_linear_expansion_at_300_K_1e-6_per_K": null}, "structure": {"cell": {"a": 4.72, "b": 4.874, "c": 5.874, "alpha": 87.78, "beta": 82.03, "gamma": 86.96}, "sites": [["Cu", "2i", 0.0065, 0.2476, 0.3447], ["W", "2i", 0.4779, 0.2551, 0.8279], ["O", "2i", 0.2348, 0.9036, 0.3806], ["O", "2i", 0.2491, 0.4297, 0.649], ["O", "2i", 0.2832, 0.9485, 0.911], ["O", "2i", 0.2858, 0.4289, 0.1206]], "relaxed_in": "r²SCAN", "starting_structure": "a measured one from the Crystallography Open Database"}, "measured": ["The measured bulk modulus is 139 ± 6 GPa, with a pressure derivative of 4, by x-ray diffraction under pressure, on a powder (Ruiz-Fuertes et al., arXiv:1005.0262, 2010)."], "ground_state": {"method": "r²SCAN", "program": "dft", "energy_above_hull_meV_per_atom": 4, "magnetic_order": "antiferromagnetic"}, "notes_on_the_results": {"notes": ["The expansion isn't settled, since its wavevectors have to be checked by a finer set, which would probably take longer than a run is given here. The numbers that follow may be far off, and aren't counted as results. The phonons are frozen waves at 2 special wavevectors, in supercells of up to 48 atoms, with the crystal pulled and pushed by up to 0.8%. The wavevectors were chosen from the lattice alone, since none of the learned potentials could guide the choice.", "At 300 K the mean linear coefficient is 8.2 × 10⁻⁶/K: 12.9 along a, 5.6 along b and 8.4 along c. The mean coefficient is 5.1 at 100 K, 7.2 at 200 K, 8.6 at 400 K, 8.8 at 500 K, 9.0 at 700 K, 9.1 at 1000 K and 9.2 at 1300 K, and averages 8.9 from 300 to 1000 K. The modes and the stiffness are kept as at 0 K, so above 300 K a real crystal's coefficient usually rises further than these do.", "At 300 K the coefficient is the mean Grüneisen parameter, 0.75, times the heat capacity, 2.76 J/(K cm³), over three times the bulk modulus, 84.3 GPa by Reuss's bound, all at the volume that zero-point motion gives at 0 K. The first two multiply to the thermal pressure coefficient, by which the pressure rises at fixed volume: 2.06 MPa/K. The full quasi-harmonic approximation, which lets the crystal soften as it swells, gives 8.9 × 10⁻⁶/K, and in insulators tends to overshoot. Here the full approximation takes each frequency as a straight line in the strain. In our test on seven cubic crystals, a fifth to a third of its rise over the first-order value came from that simplification.", "The lowest third of the modes, at 144 cm⁻¹ on average and with 40% of their kinetic energy on W, have a Grüneisen parameter of 1.19, and add 5.5 × 10⁻⁶/K to the mean coefficient. For the middle third (330 cm⁻¹, 80% on O) those are 0.49 and 1.9, and for the highest (670 cm⁻¹, 95% on O) 0.30 and 0.7. Each parameter may be off by 0.4 or more. Modes with a negative Grüneisen parameter cancel under 1% of what the rest adds.", "In so low a symmetry the expansion's principal directions needn't be the cell's axes. The three principal coefficients are −0.1, 6.2 and 18.4 × 10⁻⁶/K at 300 K. The lowest lies at 57° to a, 50° to b and 64° to c, and the highest at 33° to a, 66° to b and 58° to c. At that rate α changes by −0.09°, β changes by −0.73° and γ changes by −0.71° for each 1000 K.", "Zero-point motion changes the static crystal's volume by +0.45%, and warming to 300 K by a further +0.50%, which makes 11.24 Å³ per atom. That takes the bulk modulus from the static crystal's 86.0 GPa to 78.8. The heat capacity at 300 K is 18.6 J/(K·mol of atoms) at constant volume, and 18.7 at constant pressure.", "The calculated modes' frequencies follow, in cm⁻¹ at the volume of 0 K, with each one's Grüneisen parameter under an even pressure in brackets. At q = (1/4, 0, 0), which stands for 50.0% of the zone: 35 (5.07), 54 (0.41), 90 (0.78), 102 (1.86), 108 (3.00), 129 (1.13), 146 (0.88), 175 (0.70), 185 (0.43), 200 (0.54), 221 (0.70), 227 (0.06), 243 (1.32), 270 (0.47), 285 (0.22), 294 (0.28), 297 (0.50), 313 (0.16), 316 (0.16), 352 (0.77), 362 (0.56), 392 (0.40), 406 (0.66), 427 (0.39), 467 (0.42), 476 (0.64), 532 (0.72), 539 (0.05), 550 (0.27), 655 (0.53), 706 (0.32), 723 (−0.18), 775 (−0.40), 808 (0.43), 886 (0.05), 908 (−0.07). At q = (1/4, 1/2, 0), which stands for 50.0% of the zone: 78 (2.03), 88 (1.16), 107 (0.62), 109 (2.49), 122 (0.79), 123 (0.81), 152 (1.04), 157 (1.28), 189 (0.38), 208 (0.74), 219 (0.37), 237 (0.78), 254 (0.62), 263 (0.56), 276 (0.37), 281 (0.58), 295 (0.49), 310 (0.20), 328 (0.32), 351 (0.68), 371 (0.28), 390 (0.34), 408 (0.86), 424 (0.56), 468 (0.28), 497 (0.50), 511 (0.10), 542 (0.46), 567 (0.91), 660 (0.41), 680 (0.39), 742 (0.06), 790 (−0.33), 806 (0.14), 887 (−0.03), 895 (0.05).", "In DFT the crystal has no imaginary mode at the wavevectors that were calculated for these numbers, at the volume that it has at rest. But in the learned potential PET-OMat, which relaxes the structure in place of DFT, the crystal has an imaginary mode of 49i cm⁻¹ at rest or under a slight strain. None of the distortions that DFT tried, which a separate search in learned potentials chose and which were frozen in with nothing relaxed, lowers its energy by as much as 0.3 meV per atom. If it has a very soft mode after all, so few wavevectors miss what that adds. Left out are defects, melting and other changes of phase, and any anharmonicity beyond the modes' shift with strain. The spins are held in their order of 0 K at every temperature, so the change of volume as that order is lost, as in Invar, is left out too, as is their heat capacity. Heat's excitation of an ion's low-lying d or f levels isn't calculated, so where such levels are unequally filled the axes can be far off.", "A separate calculation of its harmonic spectrum, by frozen waves, found no imaginary mode at its own wavevectors.", "The remaining notes are on the crystal's structure and ground state.", "Without a U, the gap in r²SCAN of a compound with moments on an open d shell can be several times too narrow."]}, "run_times": {"this_property": ["The learned potential PET-OMat, relaxation, and quasi-harmonic phonons in supercells (12-atom unit cell): 2.6 min on 4 vCPUs (AMD EPYC).", "The learned potential PET-OMat, search for soft phonons and shears in small supercells, with nothing relaxed (24-atom unit cell, 8 irreducible q-points): 37 s on 4 vCPUs (Intel Xeon).", "The learned potential PET-MAD, search for soft phonons and shears in small supercells, with nothing relaxed (24-atom unit cell, 8 irreducible q-points): 46 s on 4 vCPUs (Intel Xeon).", "r²SCAN single point, 50 runs (24 atoms, spin-polarised): from 12 s to 40 s (both of those: 96 k-points) on 16 vCPUs, summing to 17 min.", "r²SCAN single point (24 atoms, 160 k-points, spin-polarised): 5 s on one H100 GPU.", "r²SCAN single point, 477 runs (spin-polarised): from 8 s (24 atoms, 96 k-points) to 2.0 min (48 atoms, 54 k-points) on 16 vCPUs (AMD EPYC), summing to 10 h.", "Together these used 164 vCPU-hours and 5 s of an H100."]}}